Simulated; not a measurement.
{"formula": "Ba2CuAu3Sn4", "space_group": "P-4m2", "property": "optical response and colour of a metal", "method": {"name": "r²SCAN", "program": "dft", "known_error": "In our tests on 21 metals, its reflectance near 633 nm missed the measured one by 4 percentage points in the median, but by 19 to 28 in copper, TiN and AuAl₂, and in an earlier test by 38 in VN."}, "notes": ["The spectrum is that of independent particles, without local fields or spin–orbit coupling. The free electrons' damping isn't calculated, but taken as 0.1 eV. The transitions between bands are smeared by 0.1 eV, and their lifetimes, which would smooth peaks and dips, are left out.", "A reflectance is a flat surface's at normal incidence, and the colour is that of its mirror reflection in daylight. They and ε are means over polarisations. The film is free-standing and has that mean ε, and the sunlight is AM1.5G. The sphere is far smaller than the wavelength, and a value for a range is a mean over photon energy. The dip is the lowest clear local minimum from 390 to 750 nm, and its place is only rough.", "r²SCAN puts the filled d bands of Au too high, so any transitions from them begin too low, in a true metal by some tenths of an eV.", "The lowest plasmon is taken as the first energy at which ε₁ rises through zero with an ε₂ under 2, or under 5 if that zero is sharp. The strongest peak of energy loss can lie far higher. Over 8 eV ε₁ often grazes zero, so the plasmon can be many eV wide, and another zero could have counted. Its energy hasn't been tested against measurement."], "structure": {"cell": {"a": 4.772, "c": 11.287}, "sites": [["Ba", "2g", 0, 0.5, 0.2407], ["Cu", "1a", 0, 0, 0], ["Au", "1b", 0.5, 0.5, 0], ["Au", "2g", 0, 0.5, 0.6354], ["Sn", "1c", 0.5, 0.5, 0.5], ["Sn", "1d", 0, 0, 0.5], ["Sn", "2g", 0, 0.5, 0.8811]], "relaxed_in": "r²SCAN", "starting_structure": "a calculated one from the Alexandria database"}, "values": {"unscreened_plasma_energy_of_free_electrons_eV": 4.87, "least_unscreened_plasma_energy_over_polarisations_eV": 3.75, "polarisation_of_plasmon_and_onset": "across c", "lowest_plasmon_eV": 11.28, "interband_onset_eV": null, "reflectance_percent": {"450 nm": 46, "550 nm": 48, "633 nm": 50, "650 nm": 52}, "permittivity_at_633_nm": {"ε1": -3.0, "ε2": 12}, "dip_in_reflectance": {"wavelength_nm": 470, "reflectance_percent": 46}, "interband_ε2": {"0.5 eV": 49, "0.75 eV": 23, "1 eV": 18, "1.25 eV": 21, "1.5 eV": 19, "2 eV": 11, "3 eV": 12, "5 eV": 6.0}, "plasmonic_quality_−ε1/ε2_at_633_nm": 0.26, "colour_CIELAB": {"L*": 75, "a*": 0, "b*": 1, "C*": 1}, "sunlight_absorbed_by_an_opaque_piece_percent": 41, "daylight_through_a_10_nm_film_percent": 35, "width_of_hyperbolic_range_eV": 0.0, "absorption_of_a_small_sphere_in_water_um2_per_um3": {"400 to 700 nm": 20, "700 to 1350 nm": 7.1}, "mean_interband_ε2_from_800_to_2500_nm": 23}, "ground_state": {"method": "r²SCAN", "program": "dft", "energy_above_hull_meV_per_atom": 23, "magnetic_order": "none"}, "notes_on_the_results": {"notes": ["The free electrons' plasma energy is 4.87 eV (5.3 across c and 3.7 along c). The plasmon is given for light polarised across c, where the crystal conducts best. With the transitions between bands, the lowest plasmon lies at 11.28 eV, where that polarisation's ε₁ rises through zero and ε₂, with the free electrons' part, is 0.91.", "For light polarised across c, the ε₂ of the transitions between bands is already over 1 at 0.3 eV, the lowest energy that is looked at, so no onset is given. A clear window, in which it stays under 1 just above the plasmon, is looked for only where the plasmon lies under 5 eV.", "At 633 nm, by axis, ε is −4.3 + 13i across c and −0.51 + 8.5i along c. Depending on the polarisation, it reflects 55% across c and 41% along c, a contrast of 14 points.", "The absorption of a small sphere of it in water has no strong, clear peak between 0.5 and 5 eV, but rises to 78 μm² per μm³ by 5 eV. The sphere's plasmon needs ε₁ near −3.5 and a small ε₂.", "From 2.00 eV to 3.13 eV, ε₁ is negative for one polarisation and positive for another, and that is the widest of several such stretches. But to count as hyperbolic it has to be larger in size than ε₂ in both, and no such range is 0.05 eV wide. Within that stretch it comes nearest at 2.36 eV, where ε is −3.8 + 13i across c and 3.5 + 11i along c."]}, "run_times": {"this_property": ["r²SCAN single point with independent-particle optics (10 atoms, 256 k-points, 128-point k-mesh for the optics, 159 bands, k·p interpolation between the k-points): 2.8 min on 4 vCPUs (AMD EPYC)."]}}